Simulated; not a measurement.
{"material": "amorphous SiO₂/largely crystalline HfO₂ with an oxide layer of 50% Hg and 50% Zr", "family": "dipole layers between amorphous silica and largely crystalline hafnia", "design": {"dopant": "Zr", "codopant": "Hg", "share": 50}, "added_cations_1e14_per_cm2": {"Hg": 3.63, "Zr": 3.63}, "method": "Learned potentials made this structure. NEP89 quenched the two films, and PET-MAD relaxed them, and then, with every mass set to 25 u, melted the middle of the stack at 5000 K, held it at 3200 K for 4.5 ps, cooled it to 1400 K in 9 ps and then to 100 K, and relaxed it. r²SCAN at 500 eV (PAW, Γ point, dipole correction) then relaxed it for up to 12 steps, towards 0.12 eV/Å. Atoms tagged 0 stayed where the potentials put them, and those tagged 2 moved as one body. The undoped stacks' and crystalline oxides' values were calculated beforehand in the DFT code, with the same PAW files. A threshold shift is the vacuum step of a blank, which is the same stack with a layer of HfO₂, less this stack's.", "check_against_measurements": "This method missed its check: for six elements, differences between mean shifts were 0.32 V off, where 0.25 was allowed and predicting no change gives 0.44. That supports a large change's direction, and not its size. The other quantities are unchecked. No measured shift was compared for Hg. No measured shift was compared for Zr.", "limits": "There is no silicon channel, gate metal or fixed charge, and the layer was put at the interface by hand. The potentials have no explicit long-range electrostatics. PET-MAD's energies favour large dipoles more than r²SCAN's do, so it probably exaggerates differences between layers. The slab's free faces can set its gap. The melt's height is fixed by an assumed volume for each oxide, which the added thickness mostly repeats.", "note": "This is one small glass. Its step scatters from glass to glass by 0.6 to 1.2 V, depending on the layer, so only the mean of many is a prediction. A state's shares are as the DFT code divides it among the atoms, and another division would give other shares.", "zero_of_the_shifts": "The blank only adds HfO₂ to HfO₂, which should shift nothing, yet its vacuum step lies 0.26 ± 0.05 V from that of the stack with no layer, for an unknown cause. So the zero of these shifts is unsure by about that much, and those from the blank were mostly more negative than the measured ones.", "r2SCAN": {"vacuum_step_hafnia_less_silica_eV": -0.387, "slab_gap_eV": 2.909, "highest_filled_state_shares": {"O": 0.94, "Si": 0.0, "Hf": 0.05, "Zr": 0.0, "Hg": 0.0}, "lowest_empty_state_shares": {"O": 0.44, "Si": 0.02, "Hf": 0.03, "Zr": 0.04, "Hg": 0.47}, "threshold_shift_V": -1.288, "largest_force_left_eV_per_angstrom": 0.109, "dopants": {"Hg": {"effective_coordination_number": 3.0, "oxygen_bond_angstrom": 2.311, "share_of_its_oxygens_on_Si": 0.31, "share_of_its_oxygens_on_Hf": 0.85}, "Zr": {"effective_coordination_number": 4.96, "oxygen_bond_angstrom": 2.067, "share_of_its_oxygens_on_Si": 0.32, "share_of_its_oxygens_on_Hf": 0.74}}, "Si_O_Si_bridges": 44, "oxygens_on_one_Si": 8, "O_O_bonds": 1}, "structure_from_the_learned_potentials": {"cell_angstrom": [10.5, 10.5, 29.0], "elements": "O O O Si O O O Si Si Si O O O O Si O O O O O O O O O O Si Si O O O Si Si O Si O O Si O O O Si Si Si O Si O O Si O O O O O O O O Si O Si O O Si Si O Si O Si Si O Si O O O Hf O O Hf O O Hf O O O Hf O O Hf Hf Hf O O Hf Hf O O O Hf Hf O O O O O O O Hf O Hf Hf Hf O O O O O O O Hf O O Hf O O Hf O Hf O O O Hf Hf O Hf O O O O O O O O Hf Hf O Zr O O O Zr O O O O O Zr Hg Zr O Hg O Hg O Hg O", "tags": "10011101101011011000001010011010111000100000101001110010001011000011011122122111111212222111221121222212211112121222111122112111111121211222212111111111111111111111", "positions_angstrom": [[9.148, 8.2, 13.15], [8.244, 7.063, 5.05], [1.873, 1.411, 6.869], [2.134, 3.416, 11.273], [1.962, 4.819, 12.138], [2.209, 6.011, 9.968], [1.326, 9.439, 7.138], [7.33, 6.16, 10.757], [9.949, 2.904, 9.479], [7.905, 9.722, 8.345], [7.05, 4.724, 11.56], [9.821, 8.393, 6.328], [8.804, 6.59, 11.175], [2.355, 2.238, 12.366], [4.308, 3.884, 6.258], [2.604, 10.083, 12.214], [5.942, 3.034, 9.903], [9.495, 9.501, 8.675], [7.973, 9.884, 5.134], [5.726, 4.216, 5.535], [7.394, 2.097, 5.402], [3.8, 10.243, 7.363], [2.928, 0.562, 14.484], [7.485, 3.846, 7.451], [7.284, 5.771, 9.192], [7.238, 3.66, 5.838], [0.405, 1.994, 6.618], [0.814, 2.95, 10.39], [6.568, 2.191, 15.076], [1.698, 5.361, 7.605], [6.259, 9.012, 10.953], [2.68, 9.256, 7.986], [3.469, 3.709, 10.409], [3.173, 9.11, 11.008], [0.286, 9.817, 14.462], [7.784, 0.582, 7.464], [1.443, 4.853, 6.074], [3.001, 4.612, 5.564], [8.551, 2.499, 10.308], [8.394, 4.509, 5.06], [8.338, 4.94, 8.309], [3.43, 1.327, 7.258], [1.965, 6.646, 8.544], [0.536, 7.417, 8.601], [9.606, 6.771, 12.567], [4.382, 4.26, 7.862], [9.572, 4.444, 9.211], [0.031, 8.687, 7.731], [7.431, 8.528, 7.306], [2.401, 9.471, 9.611], [4.709, 9.377, 10.698], [8.734, 8.347, 15.72], [0.649, 3.451, 5.981], [0.347, 5.81, 5.271], [7.047, 9.632, 9.674], [4.195, 2.248, 6.171], [9.213, 5.822, 5.586], [9.158, 5.789, 7.213], [7.166, 3.112, 10.988], [9.852, 1.128, 5.738], [9.356, 5.544, 13.587], [3.204, 0.982, 12.941], [8.248, 0.815, 5.91], [3.086, 7.684, 7.925], [8.273, 8.459, 5.891], [10.147, 2.132, 8.014], [1.966, 6.348, 11.516], [4.464, 3.283, 9.212], [3.798, 1.894, 8.731], [9.306, 9.167, 14.411], [6.811, 9.724, 12.258], [6.314, 7.37, 11.028], [9.231, 1.077, 21.675], [5.308, 9.914, 22.375], [7.875, 4.148, 15.69], [4.034, 2.771, 23.573], [5.507, 6.234, 22.063], [8.265, 6.247, 18.811], [9.602, 7.99, 21.068], [4.212, 0.413, 16.362], [0.217, 5.938, 19.94], [3.973, 6.38, 16.416], [0.908, 1.013, 17.658], [2.927, 7.797, 23.319], [6.536, 6.26, 14.575], [1.139, 4.447, 21.88], [5.401, 2.701, 22.033], [7.861, 1.034, 23.211], [0.469, 6.443, 21.863], [4.835, 4.203, 14.353], [5.109, 2.548, 19.95], [1.871, 9.67, 18.255], [2.687, 4.45, 23.182], [3.488, 9.752, 23.768], [8.983, 4.031, 21.341], [7.26, 7.03, 21.072], [0.068, 2.645, 22.14], [5.698, 0.707, 19.403], [6.106, 8.183, 22.864], [6.956, 6.022, 23.56], [3.893, 4.354, 21.537], [6.421, 4.42, 21.656], [5.296, 6.227, 19.72], [8.821, 9.555, 23.173], [1.232, 8.392, 22.41], [4.644, 4.412, 19.383], [2.845, 9.35, 16.354], [5.284, 7.51, 15.423], [9.381, 4.568, 19.433], [8.082, 7.656, 22.734], [1.987, 4.733, 15.884], [9.23, 2.704, 23.692], [6.047, 0.752, 17.368], [1.556, 2.78, 23.745], [1.657, 6.206, 23.624], [1.211, 0.788, 22.204], [8.271, 8.9, 18.447], [9.524, 1.289, 18.81], [3.683, 2.276, 16.376], [5.676, 3.892, 17.626], [10.318, 9.884, 21.611], [3.96, 7.824, 21.661], [4.04, 8.158, 14.071], [7.25, 2.633, 16.994], [6.244, 0.091, 23.95], [9.945, 7.652, 18.85], [5.903, 9.364, 20.173], [0.044, 2.706, 19.91], [6.148, 8.17, 17.214], [6.677, 7.657, 19.212], [1.787, 6.61, 16.758], [3.759, 0.184, 18.401], [7.993, 4.348, 23.058], [1.385, 7.305, 14.981], [6.524, 0.973, 21.646], [1.676, 8.099, 19.597], [2.989, 4.478, 18.35], [6.754, 2.787, 23.541], [9.386, 6.08, 23.07], [3.91, 0.975, 21.697], [4.112, 6.062, 23.582], [7.511, 9.738, 16.626], [2.786, 1.17, 23.343], [2.631, 7.65, 18.566], [2.274, 8.943, 14.383], [10.498, 5.98, 17.518], [7.082, 2.488, 12.488], [8.258, 10.41, 14.502], [3.907, 4.247, 16.114], [5.775, 9.882, 15.245], [0.51, 8.487, 17.353], [4.761, 1.133, 12.737], [8.954, 3.28, 17.962], [7.565, 1.458, 19.207], [6.734, 4.22, 14.029], [0.189, 3.965, 14.421], [6.528, 0.688, 13.598], [8.658, 0.903, 16.94], [8.774, 6.1, 16.028], [0.047, 10.102, 19.614], [0.2, 1.489, 15.078], [2.977, 7.624, 11.668], [1.875, 2.766, 18.139], [0.627, 6.999, 12.081]]}, "structure_after_r2SCAN": {"cell_angstrom": [10.5, 10.5, 29.0], "elements": "O O O Si O O O Si Si Si O O O O Si O O O O O O O O O O Si Si O O O Si Si O Si O O Si O O O Si Si Si O Si O O Si O O O O O O O O Si O Si O O Si Si O Si O Si Si O Si O O O Hf O O Hf O O Hf O O O Hf O O Hf Hf Hf O O Hf Hf O O O Hf Hf O O O O O O O Hf O Hf Hf Hf O O O O O O O Hf O O Hf O O Hf O Hf O O O Hf Hf O Hf O O O O O O O O Hf Hf O Zr O O O Zr O O O O O Zr Hg Zr O Hg O Hg O Hg O", "tags": "10011101101011011000001010011010111000100000101001110010001011000011011122122111111212222111221121222212211112121222111122112111111121211222212111111111111111111111", "positions_angstrom": [[9.156, 8.287, 13.091], [8.244, 7.063, 5.05], [1.873, 1.411, 6.869], [2.131, 3.465, 11.251], [1.967, 4.858, 12.127], [2.19, 6.004, 9.962], [1.326, 9.439, 7.138], [7.351, 6.223, 10.711], [9.954, 2.918, 9.469], [7.905, 9.722, 8.345], [7.074, 4.78, 11.494], [9.821, 8.393, 6.328], [8.826, 6.676, 11.105], [2.334, 2.276, 12.319], [4.308, 3.884, 6.258], [2.599, 10.128, 12.177], [5.95, 3.063, 9.868], [9.495, 9.501, 8.675], [7.973, 9.884, 5.134], [5.726, 4.216, 5.535], [7.394, 2.097, 5.402], [3.8, 10.243, 7.363], [2.944, 0.687, 14.424], [7.485, 3.846, 7.451], [7.289, 5.819, 9.15], [7.238, 3.66, 5.838], [0.405, 1.994, 6.618], [0.822, 2.991, 10.36], [6.551, 2.334, 14.988], [1.698, 5.361, 7.605], [6.255, 9.054, 10.952], [2.68, 9.256, 7.986], [3.477, 3.741, 10.396], [3.178, 9.137, 10.996], [0.274, 9.944, 14.363], [7.784, 0.582, 7.464], [1.443, 4.853, 6.074], [3.001, 4.612, 5.564], [8.552, 2.515, 10.282], [8.394, 4.509, 5.06], [8.338, 4.94, 8.309], [3.43, 1.327, 7.258], [1.965, 6.646, 8.544], [0.536, 7.417, 8.601], [9.609, 6.854, 12.514], [4.382, 4.26, 7.862], [9.568, 4.458, 9.214], [0.031, 8.687, 7.731], [7.431, 8.528, 7.306], [2.398, 9.492, 9.6], [4.709, 9.409, 10.673], [8.724, 8.49, 15.658], [0.649, 3.451, 5.981], [0.347, 5.81, 5.271], [7.046, 9.66, 9.668], [4.195, 2.248, 6.171], [9.213, 5.822, 5.586], [9.158, 5.789, 7.213], [7.176, 3.16, 10.948], [9.852, 1.128, 5.738], [9.325, 5.622, 13.507], [3.21, 1.038, 12.873], [8.248, 0.815, 5.91], [3.086, 7.684, 7.925], [8.273, 8.459, 5.891], [10.147, 2.132, 8.014], [1.974, 6.383, 11.506], [4.462, 3.288, 9.208], [3.798, 1.894, 8.731], [9.3, 9.28, 14.337], [6.808, 9.776, 12.246], [6.322, 7.412, 11.012], [9.263, 1.372, 21.544], [5.34, 10.209, 22.245], [7.824, 4.326, 15.607], [4.066, 3.066, 23.443], [5.539, 6.53, 21.932], [8.244, 6.491, 18.696], [9.631, 8.282, 20.941], [4.199, 0.596, 16.285], [0.204, 6.198, 19.838], [3.964, 6.552, 16.313], [0.884, 1.213, 17.502], [2.959, 8.092, 23.189], [6.503, 6.398, 14.492], [1.171, 4.742, 21.75], [5.433, 2.996, 21.902], [7.893, 1.33, 23.081], [0.502, 6.739, 21.732], [4.812, 4.322, 14.218], [5.116, 2.84, 19.825], [1.854, 9.88, 18.178], [2.719, 4.745, 23.052], [3.52, 10.047, 23.638], [9.014, 4.313, 21.206], [7.282, 7.334, 20.938], [0.101, 2.941, 22.009], [5.657, 0.979, 19.3], [6.138, 8.478, 22.734], [6.988, 6.317, 23.43], [3.925, 4.65, 21.407], [6.454, 4.715, 21.525], [5.302, 6.476, 19.596], [8.853, 9.851, 23.043], [1.265, 8.687, 22.28], [4.588, 4.683, 19.26], [2.849, 9.521, 16.305], [5.278, 7.678, 15.329], [9.41, 4.819, 19.276], [8.114, 7.951, 22.604], [1.978, 4.888, 15.782], [9.262, 3.0, 23.562], [6.029, 0.933, 17.274], [1.588, 3.075, 23.615], [1.69, 6.501, 23.493], [1.243, 1.084, 22.074], [8.261, 9.15, 18.354], [9.506, 1.553, 18.694], [3.673, 2.459, 16.282], [5.624, 4.112, 17.495], [10.35, 10.18, 21.481], [3.993, 8.12, 21.531], [4.014, 8.314, 13.988], [7.215, 2.832, 16.91], [6.277, 0.387, 23.82], [9.919, 7.889, 18.763], [5.912, 9.648, 20.058], [0.066, 2.978, 19.762], [6.138, 8.364, 17.103], [6.654, 7.912, 19.104], [1.777, 6.738, 16.735], [3.728, 0.414, 18.319], [8.025, 4.643, 22.928], [1.378, 7.435, 14.96], [6.556, 1.268, 21.516], [1.647, 8.33, 19.535], [2.934, 4.753, 18.221], [6.787, 3.082, 23.411], [9.418, 6.376, 22.94], [3.943, 1.27, 21.567], [4.144, 6.358, 23.451], [7.509, 9.933, 16.546], [2.818, 1.466, 23.213], [2.602, 7.838, 18.515], [2.253, 9.077, 14.374], [10.468, 6.129, 17.449], [7.08, 2.561, 12.438], [8.261, 10.533, 14.423], [3.908, 4.42, 15.992], [5.75, 10.05, 15.156], [0.513, 8.662, 17.275], [4.757, 1.195, 12.614], [8.943, 3.506, 17.826], [7.536, 1.747, 19.053], [6.713, 4.344, 13.937], [0.181, 4.091, 14.422], [6.507, 0.791, 13.545], [8.648, 1.108, 16.826], [8.725, 6.252, 15.974], [0.054, 10.38, 19.489], [0.156, 1.607, 15.057], [3.006, 7.638, 11.61], [1.864, 2.979, 17.991], [0.642, 7.06, 12.05]]}, "run_times": ["melt and quench of 2 cells with the learned potential PET-MAD, 64 runs (164 atoms): 2,432 to 6,068 s each on 4 vCPUs (AMD EPYC, Intel Xeon).", "r²SCAN relaxation, 117 runs (164 atoms): 139 to 2,108 s each on 16 vCPUs (AMD EPYC, Intel Xeon).", "HSE06 single point, 2 runs (164 atoms): 415 to 482 s each on 16 vCPUs (AMD EPYC)."]}